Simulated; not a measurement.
{"formula": "TiIrZnGa", "space_group": "F-43m", "property": "effective masses", "method": {"name": "r²SCAN without spin–orbit coupling or phonons, as the bare bands' conductivity masses, averaged over each edge's carriers at 300 K", "program": "The DFT code and BoltzTraP2 26.3.1", "known_error": "In our tests against HSE06 with spin–orbit coupling, r²SCAN's mean masses were 8% off for the electrons of 12 semiconductors and 13% off for the holes of nine, which were mostly too light."}, "notes": ["The distance to the next band is the least at one k-point, among the states within 0.1 eV of the edge.", "Spin–orbit coupling splits a degenerate valence top, and in our tests on nine cubic crystals made the holes' density-of-states mass 1.8 times lighter.", "The remaining notes are on the crystal's structure and ground state.", "In an intermetallic compound, boride, carbide or silicide of a transition metal, the gap in r²SCAN can be too wide as well as too narrow."], "values": {"electron_mass_mₑ": 1.6, "electron_density_of_states_mass_mₑ": 3.5, "effective_density_of_conduction_states_at_300_K_per_cm3": 1.7e+20, "conduction_bottom_at": "X", "distance_to_the_next_conduction_band_eV": 0.52, "hole_mass_mₑ": 0.72, "hole_density_of_states_mass_mₑ": 3.3, "effective_density_of_valence_states_at_300_K_per_cm3": 1.5e+20, "valence_top_at": "L", "distance_to_the_next_valence_band_eV": 0.0}, "structure": {"cell": {"a": 6.123}, "sites": [["Ti", "4a", 0, 0, 0], ["Ir", "4c", 0.25, 0.25, 0.25], ["Zn", "4d", 0.75, 0.75, 0.75], ["Ga", "4b", 0.5, 0.5, 0.5]], "relaxed_in": "r²SCAN", "starting_structure": "a calculated one from the Alexandria database"}, "ground_state": {"method": "r²SCAN", "program": "dft", "energy_above_hull_meV_per_atom": 88, "magnetic_order": "none"}, "notes_on_the_results": {"notes": ["Two bands meet at the valence top, to within 5 meV."]}, "run_times": {"this_property": ["r²SCAN single point with band energies, 6 runs (4 atoms, 7×7×7 k-mesh): from 5 s (bands at 45 k-points) to 16 s (bands at 320 k-points) on 4 vCPUs (AMD EPYC), summing to 64 s.", "BoltzTraP2, band interpolation and Boltzmann transport (4 atoms, 3 bands, 689 irreducible k-points): 54 s on 4 vCPUs (AMD EPYC).", "Together these used 7.9 vCPU-minutes."]}}